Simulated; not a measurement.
{"film": "amorphous In–Ga–Zn oxide (In:Ga:Zn = 3:1:1)", "defect": "an oxygen vacancy", "method": "Plane-wave PAW DFT in VASP 6.6.1, with the potentials In_d, Ga_d_GW, Zn, O and H, at 450 eV, in a periodic amorphous cell of about 72 metal atoms, made self-consistent at the one k-point (¼, ¼, ¼). Each run begins with a rough one in PBEsol, which in a charged cell gives a BRMIX warning, as it starts from neutral atoms. Every run is a single point at a structure that r²SCAN relaxed in our DFT code, in a cell that a learned potential had quenched. A defect's structure is a minimum from a search about one site. It needn't be the lowest there, nor its charge the stable one. The cell has one defect for about 100 O, and a uniform background cancels any charge. Its O are matched to the perfect film's by the least movement, which also names any vacant site, and a distance from the defect is from the nearest of that site and its H. r²SCAN and LAK are meta-GGAs, and HSE06 is a screened hybrid. A quadrupole coupling, as NMR sees it, is C_Q = eQV_zz/h, where V_zz is the largest principal value in size of the electric field gradient at the nucleus, with the atoms at rest and no spin. η is that tensor's asymmetry, from 0 to 1, and near 1 the sign of C_Q means little. Q is 2.85783 for ²H, −25.58 for ¹⁷O, 772 for ¹¹⁵In, 107 for ⁷¹Ga and 122 for ⁶⁷Zn, in mb (Pyykkö, Mol. Phys. 116, 1328, 2018), the last good to 8%. The cores are frozen, so their polarisation is left out. The atoms described are any H, any hydroxyl's O, the nearest metal to any H on metal and, where electrons are trapped, the nearby metal or pair of metals whose spheres gain most s electrons in r²SCAN. Beside an H, those must also match the metals that hold the electrons in our DFT code. If that leaves no O or no metal, the most changed one is added, which is that within 4 Å whose 1s level the defect moves most, up or down. In, Ga and Zn count as bonded to O within 2.65, 2.35 and 2.5 Å, and to H within 2.45, 2.2 and 2.25, and H to O within 1.3.", "film's_making": "The film is modelled by 8 cubic, periodic and stoichiometric cells of 168 atoms, with no surface and no hydrogen of their own. A learned potential cooled each from a melt, at 10 K/ps from 1,900 to 700 K, at no pressure. r²SCAN relaxed the cells to zero pressure, though a cube keeps a shear stress of about 1 GPa, and aged them: it put a vacancy (neutral, and +2) or a proton at each O, or a hydride beside each metal atom, relaxed, undid that and relaxed again, and kept any form that was over 0.04 eV lower with no O–O or metal–metal bond. A wider search can still find lower ones. A sputtered or ALD film isn't made so, and its structure may differ.", "known_errors": "Against PySCF's r²SCAN with all electrons in 11 small molecules, the gradients at In, Ga and Zn were on average 10 to 12% too small with the usual potentials, and 2 to 4% with semicore ones, which free the next s and p shells. With either they were about 4% too small at O, and 3% too large at H. In four cells of amorphous InGaZnO₄, semicore potentials raised In's by 10%, Ga's by 9% and Zn's by 4%. No value here is corrected for that. In five defects' cells with the usual potentials, a cutoff of 600 eV or four k-points moved an element's in r²SCAN by under 1% on average. No larger cell was tried, and no second code has repeated a film.", "lab_check": "Against seven measured couplings of Zn, Ga and O in crystalline oxides and hydroxides, r²SCAN's median miss was 20%, which misses our bar of 15%, LAK's 20% and HSE06's 18%. r²SCAN's were 20 to 26% too small at three Ga, 43% at the one Zn, and up to 17% too large at three O. With semicore potentials, which we tried afterwards, its median miss was 18%. We found none at In or H, or in a film.", "series": "Quadrupole couplings: oxygen vacancies in amorphous In–Ga–Zn oxide (In:Ga:Zn = 3:1:1)", "cell": {"name": "cell 2, site 160", "atoms_with_no_defect": "In42 Ga14 Zn14 O98", "side_Å": 12.91, "film's_density_g/cm³": 6.27}, "charge": "+2", "metals_about_the_vacant_site_in_the_perfect_film": "In3", "atoms_within_4_Å_of_the_defect_or_described_below,_by_their_numbers_in_this_cell,_xyz_in_Å": "the vacant site: 0.00 0.00 0.00; O 121: 1.03 -0.94 1.04; In 28: 1.78 1.02 0.81; In 26: -1.08 -1.55 1.18; O 113: -0.47 0.62 -2.09; O 82: -2.48 -0.12 0.16; In 2: -1.99 1.56 -0.96; O 83: -1.23 -0.06 2.67; O 92: -1.12 2.80 0.52; O 145: 2.70 0.85 -1.19; In 14: 1.42 1.04 -2.94; O 124: -2.11 -2.78 -0.22; In 31: -0.96 -0.99 -3.35; Ga 52: -3.31 -1.43 -0.91; O 77: 2.06 3.15 0.26; O 85: 1.44 2.14 2.82; O 86: -0.07 -2.72 2.74; In 23: 2.01 -2.73 1.98", "about_this_form": ["The film doesn't go back once this defect is undone, so its changes include a lasting rearrangement."], "nuclei": [{"nucleus": "¹⁷O of atom 113", "is": "the most changed O within 4 Å", "neighbours_(and_how_many_O_each_metal_has)": "In at 2.10 Å (5 O), In at 2.12 Å (6 O), In at 2.12 Å (5 O)", "from_the_defect_Å": 2.23, "in_the_perfect_film": "In at 2.07 Å (5 O), In at 2.07 Å (5 O), In at 2.08 Å (6 O)", "moved_from_there_Å": 0.61, "in_the_perfect_film_in_r²SCAN": {"C_Q_MHz": 5.04, "η": 0.13}, "C_Q_MHz": {"r²SCAN": 5.39, "LAK": 4.85, "HSE06": 5.73}, "η": {"r²SCAN": 0.23, "LAK": 0.21, "HSE06": 0.25}}, {"nucleus": "¹¹⁵In of atom 28", "is": "the most changed metal within 4 Å", "neighbours": "O at 2.08, 2.11, 2.21, 2.22 and 2.32 Å; nearest metal Zn at 3.19 Å", "from_the_defect_Å": 2.2, "in_the_perfect_film": "O at 2.06, 2.14, 2.27, 2.28, 2.35 and 2.37 Å; nearest metal In at 3.04 Å", "moved_from_there_Å": 0.23, "in_the_perfect_film_in_r²SCAN": {"C_Q_MHz": -302, "η": 0.54}, "C_Q_MHz": {"r²SCAN": -187, "LAK": -183, "HSE06": -202}, "η": {"r²SCAN": 0.47, "LAK": 0.47, "HSE06": 0.47}}], "other_atoms_within_4_Å": {"columns": "the atom (and its neighbours), its distance from the defect in Å, C_Q in MHz in the perfect film in r²SCAN, the same here in r²SCAN, LAK and HSE06, and η here in r²SCAN", "rows": ["O 121 (In3, was In4) 1.74 2.22 6.17 5.74 6.45 0.66", "In 26 (5 O) 2.23 199 -243 -239 -259 0.93", "O 82 (In3Ga) 2.49 2.71 -1.64 -1.50 -1.73 0.41", "In 2 (5 O) 2.71 199 -241 -239 -253 0.77", "O 83 (In3) 2.94 3.58 3.60 3.27 3.85 0.47", "O 92 (In2Ga) 3.06 5.46 5.14 4.79 5.39 0.41", "O 145 (In2GaZn) 3.07 2.56 -3.12 -3.00 -3.20 0.89", "In 14 (6 O) 3.43 -208 167 164 177 0.81", "O 124 (In2Ga, was In2Ga2) 3.50 2.92 4.75 4.42 4.99 0.59", "In 31 (5 O) 3.63 302 293 289 311 0.36", "Ga 52 (5 O) 3.71 14.6 -17.6 -17.8 -18.1 0.82", "O 77 (In3Zn) 3.77 -1.50 -0.72 -0.69 -0.83 0.68", "O 85 (In3Zn) 3.82 1.80 1.59 1.50 1.61 0.54", "O 86 (In4) 3.86 2.40 1.76 1.73 1.77 0.12", "In 23 (5 O) 3.93 254 284 279 303 0.55"]}, "run_times": ["r²SCAN ground state, with core levels and field gradients, in VASP, 2 runs (167 to 168 atoms): 664 to 689 s each on 16 vCPUs (AMD EPYC).", "LAK ground state, with core levels and field gradients, in VASP (167 atoms): 745 s on 16 vCPUs (Intel Xeon).", "HSE06 ground state, with core levels and field gradients, in VASP (167 atoms): 2,526 s on 16 vCPUs (Intel Xeon)."]}